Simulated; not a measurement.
{"series": "Ions by the loss of X from Ta(O)X3, in the gas", "what_changes": "the ligand X", "about": "These values are gathered from the members' own records, and the series may have further members that aren't given here. A pair of members is compared in the methods that have both. The methods disagree on it if two put it in opposite orders, each by more than any stated margin, and it's otherwise too close to tell if one is within that margin. Signs are counted likewise. A percentage is null where the mean size is within the margin. Agreement between methods doesn't show that they're right.", "quantities": [{"quantity": "the threshold at 0 K of dissociative attachment, with the electron on what is lost, in eV", "methods_and_checks": ["A threshold is the least energy that an electron has to bring for the parts at rest, with no barrier or resonance calculated, and a negative one means that the step gives out energy. Single points in PySCF, in a triple-zeta basis with diffuse functions (quadruple zeta for CCSD(T)), on ωB97X-D3(BJ) structures, with a shared spin–orbit shift and, unless the value is vertical, zero-point energy. A member may never have been made. Each ion has the lowest form that any start reached. Other isomers weren't searched for, and may lie lower. Thresholds of attachment aren't checked against measurements."], "members": [{"member": "e⁻ + Ta(O)Me3 → Ta(O)Me2 + CH3⁻ (X = Me)", "ωB97M-V": 3.47, "PBE0-D3(BJ)": 3.5, "r²SCAN-D4": 3.46, "B2GP-PLYP-D3(BJ)": 3.54, "CCSD(T)": 3.42}, {"member": "e⁻ + TaOF3 → TaOF2 + F⁻ (X = F)", "ωB97M-V": 3.2, "PBE0-D3(BJ)": 3.2, "r²SCAN-D4": 3.3, "B2GP-PLYP-D3(BJ)": 3.18, "CCSD(T)": 3.18}, {"member": "e⁻ + TaOCl3 → TaOCl2 + Cl⁻ (X = Cl)", "ωB97M-V": 1.25, "PBE0-D3(BJ)": 1.33, "r²SCAN-D4": 1.36, "B2GP-PLYP-D3(BJ)": 1.42, "CCSD(T)": 1.3}, {"member": "e⁻ + TaO(NH2)3 → TaO(NH2)2 + NH2⁻ (X = NH2, amido)", "ωB97M-V": 3.79, "PBE0-D3(BJ)": 3.82, "r²SCAN-D4": 3.77, "B2GP-PLYP-D3(BJ)": 3.83, "CCSD(T)": 3.69}, {"member": "e⁻ + TaO(OH)3 → TaO(OH)2 + OH⁻ (X = OH, hydroxo)", "ωB97M-V": 3.78, "PBE0-D3(BJ)": 3.81, "r²SCAN-D4": 3.83, "B2GP-PLYP-D3(BJ)": 3.79, "CCSD(T)": 3.71}, {"member": "e⁻ + TaO(OMe)3 → TaO(OMe)2 + OCH3⁻ (X = OMe, methoxo)", "ωB97M-V": 3.46, "PBE0-D3(BJ)": 3.42, "r²SCAN-D4": 3.42, "B2GP-PLYP-D3(BJ)": 3.55}], "agreement": {"margin": 0.05, "all methods": {"on_each_member's_sign": {"agree": 6, "disagree": 0}, "on_each_pair's_order": {"agree": 13, "disagree": 0, "too_close_to_tell": 2}}, "PBE0-D3(BJ) against ωB97M-V": {"on_each_member's_sign": {"agree": 6, "disagree": 0}, "on_each_pair's_order": {"agree": 13, "disagree": 0, "too_close_to_tell": 2}, "mean_difference": 0.0217, "mean_absolute_difference_as_percent_of_the_mean_size": 1.1, "mean_absolute_difference_in_changes_between_members_as_percent_of_their_mean_size": 4.8}, "r²SCAN-D4 against ωB97M-V": {"on_each_member's_sign": {"agree": 6, "disagree": 0}, "on_each_pair's_order": {"agree": 13, "disagree": 0, "too_close_to_tell": 2}, "mean_difference": 0.0317, "mean_absolute_difference_as_percent_of_the_mean_size": 1.7, "mean_absolute_difference_in_changes_between_members_as_percent_of_their_mean_size": 8.1}, "B2GP-PLYP-D3(BJ) against ωB97M-V": {"on_each_member's_sign": {"agree": 6, "disagree": 0}, "on_each_pair's_order": {"agree": 13, "disagree": 0, "too_close_to_tell": 2}, "mean_difference": 0.06, "mean_absolute_difference_as_percent_of_the_mean_size": 2.1, "mean_absolute_difference_in_changes_between_members_as_percent_of_their_mean_size": 8.4}, "CCSD(T) against ωB97M-V": {"on_each_member's_sign": {"agree": 5, "disagree": 0}, "on_each_pair's_order": {"agree": 9, "disagree": 0, "too_close_to_tell": 1}, "mean_difference": -0.038, "mean_absolute_difference_as_percent_of_the_mean_size": 1.9, "mean_absolute_difference_in_changes_between_members_as_percent_of_their_mean_size": 6.2}}}, {"quantity": "the threshold at 0 K of dissociative ionisation, in eV", "methods_and_checks": ["A threshold is the least energy that an electron has to bring for the parts at rest, with no barrier or resonance calculated, and a negative one means that the step gives out energy. Single points in PySCF, in a triple-zeta basis with diffuse functions (quadruple zeta for CCSD(T)), on ωB97X-D3(BJ) structures, with a shared spin–orbit shift and, unless the value is vertical, zero-point energy. A member may never have been made. Each ion has the lowest form that any start reached. Other isomers weren't searched for, and may lie lower. The check that follows covers only the members that are marked as within it. On 16 measured thresholds of dissociative ionisation (of halomethanes, three hydrides and three carbonyls), ωB97M-V is off by a mean of 0.25 eV (2.1%), which passes the limit of 3% that was set beforehand, as do its trends."], "members": [{"member": "e⁻ + Ta(O)Me3 → Ta(O)Me2⁺ + CH3 + 2 e⁻ (X = Me)", "ωB97M-V": 10.86, "PBE0-D3(BJ)": 10.69, "r²SCAN-D4": 10.59, "B2GP-PLYP-D3(BJ)": 10.67, "CCSD(T)": 10.75}, {"member": "e⁻ + TaOF3 → TaOF2⁺ + F + 2 e⁻ (X = F)", "ωB97M-V": 15.54, "PBE0-D3(BJ)": 15.41, "r²SCAN-D4": 15.55, "B2GP-PLYP-D3(BJ)": 15.47, "CCSD(T)": 15.5}, {"member": "e⁻ + TaOCl3 → TaOCl2⁺ + Cl + 2 e⁻ (X = Cl)", "ωB97M-V": 13.56, "PBE0-D3(BJ)": 13.5, "r²SCAN-D4": 13.57, "B2GP-PLYP-D3(BJ)": 13.51, "CCSD(T)": 13.51}, {"member": "e⁻ + TaO(NH2)3 → TaO(NH2)2⁺ + NH2 + 2 e⁻ (X = NH2, amido)", "ωB97M-V": 11.59, "PBE0-D3(BJ)": 11.42, "r²SCAN-D4": 11.37, "B2GP-PLYP-D3(BJ)": 11.48, "CCSD(T)": 11.51}, {"member": "e⁻ + TaO(OH)3 → TaO(OH)2⁺ + OH + 2 e⁻ (X = OH, hydroxo)", "ωB97M-V": 13.28, "PBE0-D3(BJ)": 13.13, "r²SCAN-D4": 13.18, "B2GP-PLYP-D3(BJ)": 13.22, "CCSD(T)": 13.26}, {"member": "e⁻ + TaO(OMe)3 → TaO(OMe)2⁺ + OCH3 + 2 e⁻ (X = OMe, methoxo)", "ωB97M-V": 12.21, "PBE0-D3(BJ)": 12.01, "r²SCAN-D4": 11.99, "B2GP-PLYP-D3(BJ)": 12.18}], "agreement": {"margin": 0.05, "all methods": {"on_each_member's_sign": {"agree": 6, "disagree": 0}, "on_each_pair's_order": {"agree": 15, "disagree": 0}}, "PBE0-D3(BJ) against ωB97M-V": {"on_each_member's_sign": {"agree": 6, "disagree": 0}, "on_each_pair's_order": {"agree": 15, "disagree": 0}, "mean_difference": -0.147, "mean_absolute_difference_as_percent_of_the_mean_size": 1.1, "mean_absolute_difference_in_changes_between_members_as_percent_of_their_mean_size": 2.8}, "r²SCAN-D4 against ωB97M-V": {"on_each_member's_sign": {"agree": 6, "disagree": 0}, "on_each_pair's_order": {"agree": 15, "disagree": 0}, "mean_difference": -0.132, "mean_absolute_difference_as_percent_of_the_mean_size": 1.1, "mean_absolute_difference_in_changes_between_members_as_percent_of_their_mean_size": 7.3}, "B2GP-PLYP-D3(BJ) against ωB97M-V": {"on_each_member's_sign": {"agree": 6, "disagree": 0}, "on_each_pair's_order": {"agree": 15, "disagree": 0}, "mean_difference": -0.085, "mean_absolute_difference_as_percent_of_the_mean_size": 0.7, "mean_absolute_difference_in_changes_between_members_as_percent_of_their_mean_size": 3.3}, "CCSD(T) against ωB97M-V": {"on_each_member's_sign": {"agree": 5, "disagree": 0}, "on_each_pair's_order": {"agree": 10, "disagree": 0}, "mean_difference": -0.06, "mean_absolute_difference_as_percent_of_the_mean_size": 0.5, "mean_absolute_difference_in_changes_between_members_as_percent_of_their_mean_size": 1.9}}}, {"quantity": "the threshold at 0 K of dissociative attachment, with the electron on what remains, in eV", "methods_and_checks": ["A threshold is the least energy that an electron has to bring for the parts at rest, with no barrier or resonance calculated, and a negative one means that the step gives out energy. Single points in PySCF, in a triple-zeta basis with diffuse functions (quadruple zeta for CCSD(T)), on ωB97X-D3(BJ) structures, with a shared spin–orbit shift and, unless the value is vertical, zero-point energy. A member may never have been made. Each ion has the lowest form that any start reached. Other isomers weren't searched for, and may lie lower. Thresholds of attachment aren't checked against measurements."], "members": [{"member": "e⁻ + Ta(O)Me3 → Ta(O)Me2⁻ + CH3 (X = Me)", "ωB97M-V": 2.46, "PBE0-D3(BJ)": 2.51, "r²SCAN-D4": 2.45, "B2GP-PLYP-D3(BJ)": 2.42, "CCSD(T)": 2.25}, {"member": "e⁻ + TaOF3 → TaOF2⁻ + F (X = F)", "ωB97M-V": 4.69, "PBE0-D3(BJ)": 4.72, "r²SCAN-D4": 4.98, "B2GP-PLYP-D3(BJ)": 4.74, "CCSD(T)": 4.63}, {"member": "e⁻ + TaOCl3 → TaOCl2⁻ + Cl (X = Cl)", "ωB97M-V": 2.88, "PBE0-D3(BJ)": 3.07, "r²SCAN-D4": 3.23, "B2GP-PLYP-D3(BJ)": 3.03, "CCSD(T)": 2.82}, {"member": "e⁻ + TaO(NH2)3 → TaO(NH2)2⁻ + NH2 (X = NH2, amido)", "ωB97M-V": 3.7, "PBE0-D3(BJ)": 3.7, "r²SCAN-D4": 3.71, "B2GP-PLYP-D3(BJ)": 3.66, "CCSD(T)": 3.5}, {"member": "e⁻ + TaO(OH)3 → TaO(OH)2⁻ + OH (X = OH, hydroxo)", "ωB97M-V": 4.34, "PBE0-D3(BJ)": 4.34, "r²SCAN-D4": 4.47, "B2GP-PLYP-D3(BJ)": 4.37, "CCSD(T)": 4.23}, {"member": "e⁻ + TaO(OMe)3 → TaO(OMe)2⁻ + OCH3 (X = OMe, methoxo)", "ωB97M-V": 3.9, "PBE0-D3(BJ)": 3.89, "r²SCAN-D4": 3.96, "B2GP-PLYP-D3(BJ)": 4.06}], "agreement": {"margin": 0.05, "all methods": {"on_each_member's_sign": {"agree": 6, "disagree": 0}, "on_each_pair's_order": {"agree": 15, "disagree": 0}}, "PBE0-D3(BJ) against ωB97M-V": {"on_each_member's_sign": {"agree": 6, "disagree": 0}, "on_each_pair's_order": {"agree": 15, "disagree": 0}, "mean_difference": 0.0433, "mean_absolute_difference_as_percent_of_the_mean_size": 1.3, "mean_absolute_difference_in_changes_between_members_as_percent_of_their_mean_size": 7.5}, "r²SCAN-D4 against ωB97M-V": {"on_each_member's_sign": {"agree": 6, "disagree": 0}, "on_each_pair's_order": {"agree": 15, "disagree": 0}, "mean_difference": 0.138, "mean_absolute_difference_as_percent_of_the_mean_size": 3.9, "mean_absolute_difference_in_changes_between_members_as_percent_of_their_mean_size": 17.2}, "B2GP-PLYP-D3(BJ) against ωB97M-V": {"on_each_member's_sign": {"agree": 6, "disagree": 0}, "on_each_pair's_order": {"agree": 15, "disagree": 0}, "mean_difference": 0.0517, "mean_absolute_difference_as_percent_of_the_mean_size": 2.1, "mean_absolute_difference_in_changes_between_members_as_percent_of_their_mean_size": 10.1}, "CCSD(T) against ωB97M-V": {"on_each_member's_sign": {"agree": 5, "disagree": 0}, "on_each_pair's_order": {"agree": 10, "disagree": 0}, "mean_difference": -0.128, "mean_absolute_difference_as_percent_of_the_mean_size": 3.5, "mean_absolute_difference_in_changes_between_members_as_percent_of_their_mean_size": 7.4}}}]}